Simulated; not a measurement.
{"material": "amorphous Ge₂₀P₁₂In₈Se₆₀", "family": "infrared chalcogenide glasses", "design": {"base": "Se", "second": "Ge", "second_percent": 20, "third": "P", "third_percent": 12, "fourth": "In", "fourth_percent": 8}, "nominal_atomic_percent": {"Ge": 20.0, "In": 8.0, "P": 12.0, "Se": 60.0}, "method": "One cell of this glass, which learned potentials quenched from the melt and DFT then relaxed. One cell's values scatter about the glass's. The melts were cooled under a load, which was chosen to bring six trial glasses near their measured densities. So fast a quench leaves more disorder than a real glass has, and the composition may really crystallise or unmix. VASP then calculated the cells in r²SCAN+rVV10 at one k-point, without spin. A cell counts as relaxed if no force is over 0.15 eV/Å. A learned potential proposes how the ions follow a strain or a field, and directions in which it slides are pinned. That can leave one cell's modulus a fifth too high. The moduli are Voigt's averages, an upper bound. Neighbours are counted within 0.4 Å of the sum of their covalent radii but not across four-membered rings, and their means are over the atoms. The mean bond length averages each kind of bond's median. The formation energy is from the elements' crystals and molecules, whose runs had their own cutoff and k-meshes, with no correction. The electrons' responses are plain r²SCAN's. The spectrum is of independent electrons on a finer mesh, with the empty bands raised by HSE06's shift. Tauc's line is fitted where α is 100,000 to 400,000 per cm. The index is at 1550 nm, from that spectrum alone. The index leaves out the defects' absorption, below the Tauc gap or under 0.25 eV in r²SCAN. A nearly gapless cell's index can be a fifth from the others'.", "check_against_measurements": {"summary": "Against measurements on chalcogenide films and glasses, this method's mean error, and its root-mean-square error in a change, were: density 3% low and 4% (32 cases, and 1 with no value); Young's modulus 14% low and 20% (32 cases); index 7% high and 11% (18 cases); dielectric constant κ 4% high and 24% (8 cases, and 2 with no value); Tauc gap 22% low and 29% (27 cases). Over amorphous materials of all sorts, they were 1% high and 2% for 50 bond lengths, and 1% high and 13% for 53 coordination numbers. Between like materials the Tauc gap did no better than predicting no change. There were too few cases to judge dielectric constant κ. No formation energy or thermal conductivity was compared.", "properties": {"density": {"bar": "met", "least_change_taken_as_resolved": "10%"}, "Young's modulus": {"bar": "missed, with an error in a change of 20%, against a bar of 13% and 44% for predicting no change", "least_change_taken_as_resolved": "22%"}, "refractive index": {"bar": "missed, with an error in a change of 11%, against a bar of 3.5% and 22% for predicting no change", "least_change_taken_as_resolved": "13%"}, "mean bond length": {"bar": "missed, with an error in a change of 2.7% among films, against a bar of 2% and 22% for predicting no change", "least_change_taken_as_resolved": "4%"}, "mean coordination number": {"bar": "missed, with an error in a change of 13% (15% among films), against a bar of 10% and 69% for predicting no change", "least_change_taken_as_resolved": "17%"}}, "failed": {"Tauc gap, between like materials": "an error in a change of 29%, against a bar of 9% and 24% for predicting no change"}}, "atoms_in_the_cell": {"Ge": 20, "In": 8, "P": 12, "Se": 60}, "density_g_per_cm3": 4.324, "youngs_modulus_gpa": 20.718, "mean_coordination": 2.78, "mean_bond_length_angstrom": 2.428, "formation_energy_ev_per_atom": -0.221, "bulk_modulus_gpa": 15.353, "shear_modulus_gpa": 8.124, "failures": [], "structure_from_the_learned_potential": {"cubic_cell_side_angstrom": 14.158, "positions_angstrom": {"Ge": [[0.117, 0.722, 4.386], [10.461, 8.246, 7.403], [8.642, 9.772, 4.971], [6.187, 9.792, 10.175], [7.905, 10.738, 13.118], [14.103, 14.065, 9.958], [1.335, 4.51, 11.869], [13.705, 7.953, 12.949], [3.83, 8.264, 8.981], [13.429, 5.098, 0.833], [0.71, 6.837, 9.407], [7.05, 0.561, 5.928], [8.318, 3.342, 11.558], [4.942, 11.893, 5.701], [12.513, 10.133, 5.391], [9.148, 0.005, 14.059], [8.984, 5.206, 8.506], [11.459, 11.45, 0.684], [6.222, 4.621, 0.081], [5.784, 4.086, 6.79]], "In": [[0.23, 2.809, 7.646], [13.518, 3.91, 4.165], [10.337, 12.764, 7.229], [3.415, 1.819, 5.061], [6.618, 9.231, 1.868], [2.989, 11.557, 10.289], [2.566, 1.125, 11.819], [11.435, 1.17, 2.244]], "P": [[9.646, 3.268, 13.495], [2.122, 12.521, 13.929], [0.034, 12.924, 3.135], [10.187, 6.933, 5.45], [8.169, 0.926, 8.9], [3.818, 5.024, 3.858], [2.321, 12.96, 3.141], [13.22, 11.311, 11.969], [6.986, 5.463, 2.179], [13.287, 8.172, 2.37], [4.815, 6.19, 2.273], [8.282, 2.084, 0.638]], "Se": [[7.103, 5.32, 12.14], [6.401, 13.838, 8.005], [4.354, 8.229, 2.85], [2.132, 9.846, 8.564], [11.808, 4.071, 2.191], [1.378, 0.628, 6.401], [9.111, 13.842, 5.21], [5.115, 5.988, 5.508], [0.676, 3.531, 13.95], [7.723, 13.103, 12.606], [8.368, 9.639, 11.055], [0.004, 0.756, 12.122], [12.726, 12.319, 6.254], [12.72, 8.795, 7.371], [6.123, 2.213, 0.128], [1.326, 2.426, 3.221], [5.296, 14.037, 4.412], [9.034, 10.282, 7.285], [2.923, 11.406, 1.613], [9.849, 13.095, 1.847], [7.995, 7.5, 5.105], [14.053, 4.404, 9.994], [2.341, 14.026, 9.444], [9.505, 9.87, 0.437], [2.922, 6.165, 8.518], [13.321, 11.838, 9.728], [11.234, 12.263, 12.493], [4.639, 8.33, 11.227], [8.118, 7.194, 1.317], [9.923, 7.193, 9.414], [12.568, 9.164, 11.306], [12.105, 1.553, 4.849], [14.055, 4.985, 6.38], [6.623, 5.233, 8.72], [4.834, 3.127, 3.276], [3.437, 3.556, 11.47], [12.641, 1.147, 8.585], [10.048, 4.901, 6.384], [12.092, 6.346, 13.526], [3.945, 2.81, 7.416], [5.742, 10.335, 13.905], [7.027, 11.022, 3.811], [5.875, 8.966, 7.953], [10.71, 9.957, 3.807], [0.206, 9.389, 3.996], [13.607, 14.066, 1.263], [9.621, 13.47, 9.619], [3.905, 13.869, 13.474], [0.581, 6.326, 2.425], [5.53, 12.027, 10.45], [7.565, 2.864, 5.812], [4.024, 5.532, 0.265], [0.206, 9.295, 0.639], [10.944, 1.397, 13.204], [1.586, 6.944, 11.995], [2.335, 10.659, 12.628], [2.608, 11.604, 4.955], [10.024, 3.622, 9.935], [6.944, 1.558, 10.777], [8.879, 2.355, 2.693]]}}, "structure_relaxed_by_dft": {"cubic_cell_side_angstrom": 14.216, "positions_angstrom": {"Ge": [[0.103, 0.776, 4.429], [10.473, 8.299, 7.397], [8.657, 9.867, 4.984], [6.207, 9.825, 10.248], [7.915, 10.777, 13.183], [14.148, 14.11, 9.992], [1.324, 4.532, 11.927], [13.786, 7.996, 13.031], [3.85, 8.272, 9.051], [13.459, 5.137, 0.839], [0.734, 6.87, 9.441], [7.104, 0.532, 5.938], [8.316, 3.332, 11.549], [4.971, 11.967, 5.694], [12.542, 10.186, 5.38], [9.255, 14.194, 14.122], [9.013, 5.246, 8.512], [11.512, 11.493, 0.711], [6.259, 4.619, 0.097], [5.826, 4.048, 6.82]], "In": [[0.276, 2.805, 7.684], [13.559, 3.979, 4.19], [10.421, 12.867, 7.273], [3.438, 1.794, 5.061], [6.752, 9.264, 1.85], [2.959, 11.57, 10.378], [2.534, 1.138, 11.891], [11.479, 1.262, 2.226]], "P": [[9.63, 3.272, 13.512], [2.091, 12.6, 13.961], [0.011, 13.037, 3.162], [10.141, 7.006, 5.445], [8.213, 0.879, 8.917], [3.871, 4.988, 3.853], [2.296, 13.102, 3.171], [13.284, 11.366, 12.013], [7.05, 5.441, 2.208], [13.372, 8.206, 2.374], [4.903, 6.192, 2.314], [8.311, 2.043, 0.592]], "Se": [[7.056, 5.289, 12.163], [6.464, 13.844, 8.017], [4.493, 8.237, 2.889], [2.086, 9.806, 8.68], [11.813, 4.14, 2.202], [1.403, 0.599, 6.421], [9.172, 13.87, 5.221], [5.152, 5.944, 5.52], [0.636, 3.561, 14.011], [7.765, 13.144, 12.715], [8.397, 9.675, 11.126], [14.175, 0.772, 12.147], [12.802, 12.354, 6.281], [12.761, 8.767, 7.305], [6.148, 2.189, 0.08], [1.329, 2.481, 3.252], [5.344, 14.097, 4.403], [9.081, 10.358, 7.306], [2.857, 11.535, 1.624], [9.943, 13.182, 1.896], [7.962, 7.599, 5.105], [14.137, 4.387, 10.02], [2.331, 14.059, 9.497], [9.487, 9.951, 0.509], [2.934, 6.167, 8.579], [13.327, 11.888, 9.774], [11.265, 12.238, 12.546], [4.672, 8.33, 11.29], [8.199, 7.155, 1.323], [9.937, 7.245, 9.417], [12.668, 9.212, 11.374], [12.149, 1.633, 4.868], [14.194, 5.012, 6.421], [6.648, 5.268, 8.717], [4.883, 3.094, 3.268], [3.438, 3.58, 11.566], [12.712, 1.124, 8.575], [10.052, 4.971, 6.363], [12.132, 6.43, 13.61], [4.009, 2.739, 7.449], [5.756, 10.364, 13.974], [7.035, 11.101, 3.826], [5.886, 9.008, 8.012], [10.734, 10.014, 3.809], [0.195, 9.476, 3.978], [13.695, 14.206, 1.281], [9.659, 13.505, 9.678], [3.891, 13.944, 13.548], [0.573, 6.357, 2.453], [5.518, 12.05, 10.533], [7.622, 2.845, 5.838], [4.076, 5.567, 0.302], [0.272, 9.312, 0.667], [11.033, 1.479, 13.296], [1.587, 6.967, 12.049], [2.378, 10.677, 12.752], [2.639, 11.674, 4.925], [10.057, 3.674, 9.971], [6.974, 1.527, 10.754], [8.824, 2.352, 2.669]]}}, "run_times": ["melt and quench on a learned NEP in LAMMPS, and an anneal on PET-MAD-S 1.6, 6 runs (100 atoms): 1,306 to 1,534 s each on 4 vCPUs (AMD EPYC).", "r²SCAN+rVV10 relaxation in VASP, 6 runs (100 atoms): 465 to 1,282 s each on 16 vCPUs (AMD EPYC, Intel Xeon).", "r²SCAN response to a field in VASP, 4 runs (100 atoms): 1,567 to 2,418 s each on 16 vCPUs (AMD EPYC).", "r²SCAN+rVV10 force constants in VASP, 4 runs (100 atoms): 600 to 730 s each on 16 vCPUs (AMD EPYC).", "r²SCAN+rVV10 elastic constants in VASP, 5 runs (100 atoms): 792 to 1,096 s each on 16 vCPUs (AMD EPYC).", "HSE06 levels in VASP, 4 runs (100 atoms): 177 to 278 s each on 16 vCPUs (AMD EPYC, Intel Xeon).", "r²SCAN optical spectrum in VASP, 4 runs (100 atoms): 425 to 1,010 s each on 16 vCPUs (AMD EPYC, Intel Xeon).", "r²SCAN+rVV10 elastic constants in VASP, with no result: 1,158 s on 16 vCPUs (AMD EPYC)."]}